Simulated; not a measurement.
{"formula": "MoSe2", "space_group": "R3m", "property": "vacancy", "of": {"defect": "Mo vacancy", "charge": 0}, "method": {"name": "r²SCAN+rVV10 supercell, relaxed in a fixed cell", "program": "dft", "known_error": "In 25 pure metals the vacancy's energy was 0.3 eV from the measured one on average and up to 1.1 eV off, and five vacancies other than O's in compounds with a gap were 0.2 to 1.1 eV too low; no alloy or metallic compound was checked, and of magnetic compounds only two oxides, whose O vacancies were 0.3 and 0.9 eV too high."}, "notes": ["It is in a supercell of 75 atoms that repeats every 11.6 Å.", "In the compound the chemical potential of Mo is at most its element's, and wherever it is lower, the vacancy costs less by as much.", "A hybrid might put the form with bonded anions lowest, since a functional without exact exchange favours holes that are spread out. HSE with 34.5% exact exchange and spin–orbit coupling puts the Te–Te pair of CdTe's Cd vacancy 0.52 eV under the tetrahedral form (Kavanagh et al., arXiv:2103.00984).", "Only the neutral defect was calculated, though in a crystal with a gap a charged one may cost less."], "caution": "The crystal's structure or ground state is in some doubt; see the notes after the results.", "values": {"formation_energy_with_its_atom_put_in_its_element_eV": 6.13, "the_same_with_no_atom_moved_eV": 6.19, "element_as": "bcc Mo (space group Im-3m)", "change_of_net_moment_muB": 0.0}, "structure": {"cell": {"a": 3.308, "c": 19.602}, "sites": [["Mo", "3a", 0, 0, 0], ["Se", "3a", 0, 0, 0.2489], ["Se", "3a", 0, 0, 0.4178]], "relaxed_in": "r²SCAN+rVV10", "starting_structure": "a calculated one from the Open Quantum Materials Database"}, "ground_state": {"method": "r²SCAN+rVV10", "program": "dft", "energy_above_hull_meV_per_atom": 0, "magnetic_order": "none"}, "notes_on_the_results": {"notes": ["Relaxing moves the nearest atoms: 6 Se by 0.01 Å inwards.", "Some of its spins oppose each other, with up to 0.2 μB on one atom. The crystal's gap in r²SCAN+rVV10 is 1.00 eV, and the vacancy leaves 6.0 empty states in it, about 0.3 eV above the valence band.", "A learned potential (PET-OMat) gave DFT its first guess, and found no other low minimum by pushing the atoms around this vacancy. Six further starting structures for DFT had a new bond or two between the vacancy's anions. Those gave no clearly lower form. Also relaxed: the same site from a starting structure with bonded anions, 0.04 eV higher (its largest move is Se's 0.22 Å); the same site from a starting structure with bonded anions, 0.13 eV higher (its largest move is Se's 0.55 Å and its shortest new contact is Se–Se at 2.43 Å).", "The remaining notes are on the crystal's structure and ground state.", "At its size, the gap in r²SCAN+rVV10 is typically 20 to 40% too narrow, by our tests, and can be under half the real one."]}, "run_times": {"this_property": ["The learned potential PET-OMat, relaxations of a supercell with a vacancy (74 atoms, 1 defect position): 33 s on 16 vCPUs (AMD EPYC).", "r²SCAN+rVV10 relaxation in a fixed cell, 10 runs (4 k-points): from 22 s (75 atoms, 4 steps) to 2.5 min (74 atoms, spin-polarised, 7 steps) on 16 vCPUs (AMD EPYC), summing to 13 min.", "r²SCAN+rVV10 single point, 20 runs (74 atoms): from 33 s (4 k-points, spin-polarised) to 4.5 min (3×3×3 k-mesh, spin-polarised) on 16 vCPUs (AMD EPYC), summing to 36 min.", "r²SCAN+rVV10 single point, 2 runs (3 atoms): 7 s (675 k-points) and 8 s (100 k-points) on 4 vCPUs.", "Together these used 13 vCPU-hours.", "Its runs, timed or not, include those on the perfect crystal, but not any shared ones behind its element's energy."]}}